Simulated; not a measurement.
{"formula": "SrZrRuO6", "space_group": "P-31c", "property": "band gap", "method": {"name": "HSE06, without phonons or spin–orbit coupling", "program": "The DFT code, with its own PAW data", "known_error": "In our one test on a magnet of a 4d or 5d metal HSE06's gap was about 2 eV wider than the measured one, and in 44 magnetic insulators of 3d metals it missed by 0.7 eV on average."}, "notes": ["The remaining notes are on the crystal's structure and ground state.", "Without a U, r²SCAN can turn an insulating oxide or halide with moments into a metal.", "r²SCAN can give a metal moments that are too large, or that the real one lacks, and can choose the wrong order."], "caution": "Some of these results are doubtful; see the notes after them.", "values": {"band_gap_eV": 1.05, "gap_type": null, "least_direct_gap_eV": null}, "structure": {"cell": {"a": 5.341, "c": 10.542}, "sites": [["Sr", "2b", 0, 0, 0], ["Zr", "2c", "1/3", "2/3", 0.25], ["Ru", "2d", "2/3", "1/3", 0.25], ["O", "12i", 0.024, 0.386, 0.6471]], "relaxed_in": "r²SCAN", "starting_structure": "a calculated one from the Alexandria database"}, "ground_state": {"method": "r²SCAN", "program": "dft", "energy_above_hull_meV_per_atom": 115, "band_gap_eV": 0.0, "magnetic_order": "ferromagnetic"}, "notes_on_the_results": {"notes": ["By itself the majority spin has a gap of 1.05 eV, and the minority spin one of 2.30.", "The band edges were sought over the whole zone, but the least direct gap wasn't.", "HSE06's state is the lowest that the DFT code found in a search among other orbitals, spin states and valences, in the ground state's cell and magnetic order.", "It lies 20 meV per atom below the state that HSE06 reaches without a search, which has no gap.", "Atoms of O whose moments are alike in size in r²SCAN, at about 0.06 μB, have from 0.01 to 0.17 μB in it.", "Its electrons have less symmetry than the structure, which wasn't relaxed in that state.", "A distortion would probably widen the gap.", "The search can miss a lower state, and doesn't try orders of the charges or orbitals that need a larger cell.", "The gap is from a k-mesh of 75 points, and changes by under 1% on one of 196.", "HSE06 can hold up moments and open a false gap in a compound of a 4d or 5d metal that is really a metal, as many ruthenates and molybdates are.", "The structure was relaxed as a metal's, since r²SCAN leaves it no gap.", "The remaining notes are on the crystal's structure and ground state.", "The Ru ions lie on a symmetry axis and, by a rough count from the net moment, may have their d level partly filled. Uniform strains that split it led to no clearly lower state, but no run started from a Jahn–Teller distortion that alternates from ion to ion. So r²SCAN could have missed a gap that needs such a distortion, or an order of the orbitals or charges.", "The ground state leaves out spin–orbit coupling, which is strong on Ru, and can change or remove the moments, and with them the order and any gap."]}, "run_times": {"this_property": ["HSE06 single point (18 atoms, 75 k-points, spin-polarised): 85 s on 16 vCPUs (Intel Xeon).", "HSE06 search for a lower state of the electrons (18 atoms, 75 k-points, spin-polarised): 25 min on 16 vCPUs (Intel Xeon).", "HSE06 single point with a search for the band edges (18 atoms, 75 k-points, spin-polarised): 2.8 min on 16 vCPUs (Intel Xeon).", "HSE06 single point with a search for the band edges, on a denser k-mesh (18 atoms, 196 k-points, spin-polarised): 6.4 min on 16 vCPUs (Intel Xeon).", "Together these used 9.4 vCPU-hours."]}}